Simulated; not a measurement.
{"material": "amorphous SiO₂/largely crystalline HfO₂ with an oxide layer of 50% Al and 50% Ho, at 10.9×10¹⁴ cations/cm²", "family": "thinner and thicker dipole layers between amorphous silica and largely crystalline hafnia", "design": {"dopant": "Al", "codopant": "Ho", "share": 50, "cations": 12}, "added_cations_1e14_per_cm2": {"Al": 5.44, "Ho": 5.44}, "method": "Learned potentials made this structure. NEP89 quenched the two films, and PET-MAD relaxed them, and then, with every mass set to 25 u, melted the middle of the stack at 5000 K, held it at 3200 K for 4.5 ps, cooled it to 1400 K in 9 ps and then to 100 K, and relaxed it. r²SCAN in our DFT code at 500 eV (PAW, Γ point, dipole correction) then relaxed it for up to 12 steps, towards 0.12 eV/Å. Atoms tagged 0 stayed where the potentials put them, and those tagged 2 moved as one body. The undoped stacks' and crystalline oxides' values were calculated beforehand in our DFT code, with the same PAW files. A threshold shift is the vacuum step of a blank, which is the same stack with a layer of HfO₂, less this stack's. The learned potential is poor for open 4f shells, so it melted Y in place of Ho, and only the DFT relaxation tells the two apart. There Ho is trivalent, with its 4f electrons held in the core, so their levels are left out of the gap. The blank's layer has as many cations as this one. What HSE06 adds to the blank is taken from a blank with eight. No cell was tested for whether bonds still join the silica to the hafnia.", "check_against_measurements": "At this dose the method failed its check. With La, Al and Y, mean shifts from the blank were 0.37 V off, where predicting no shift gives 0.29, though the three came out in the measured order. From the stack with no layer, which wasn't the check's zero, they were 0.20 V off. The measured values were interpolated or scaled from other doses, and the other elements and quantities are unchecked at this one. Measured with Al alone, in other stacks: +40 mV for each 10¹⁴/cm² (Suarez-Segovia et al., IEEE Electron Device Letters), and +0.12 V for 0.56 nm of its oxide (Zheng et al., IEEE Transactions on Electron Devices, 2022). No measured shift was compared for Ho.", "limits": "There is no silicon channel, gate metal or fixed charge, and the layer was put at the interface by hand. The potentials have no explicit long-range electrostatics. PET-MAD's energies favour large dipoles more than r²SCAN's do, so it probably exaggerates differences between layers. The slab's free faces can set its gap. The melt's height is fixed by an assumed volume for each oxide, which the added thickness mostly repeats.", "note": "This is one small glass. Its step scatters from glass to glass by 0.6 to 1.2 V, depending on the layer, so only the mean of many is a prediction. A state's shares are as our DFT code divides it among the atoms, and another division would give other shares.", "caution": "Some of these results are doubtful; see the notes after them.", "zero_of_the_shifts": "The blank only adds HfO₂ to HfO₂, which should shift nothing, yet its vacuum step lies 0.41 ± 0.05 V from that of the stack with no layer, for an unknown cause. So the zero of these shifts is unsure by about that much, and those from the blank were mostly more negative than the measured ones. This layer's mean shift is negative from the blank and positive from the stack with no layer, so the calculation doesn't show which way it moves a threshold.", "threshold_shift_of_all_cells_V": {"mean": -0.282, "standard_error": 0.087, "cells": 128, "mean_from_the_stack_with_no_layer": 0.128}, "r2SCAN": {"vacuum_step_hafnia_less_silica_eV": -0.695, "slab_gap_eV": 4.386, "highest_filled_state_shares": {"O": 0.94, "Si": 0.0, "Hf": 0.04, "Al": 0.01, "Ho": 0.0}, "lowest_empty_state_shares": {"O": 0.65, "Si": 0.09, "Hf": 0.06, "Al": 0.06, "Ho": 0.14}, "threshold_shift_V": -1.144, "largest_force_left_eV_per_angstrom": 0.054, "dopants": {"Al": {"effective_coordination_number": 3.93, "oxygen_bond_angstrom": 1.772, "share_of_its_oxygens_on_Si": 0.15, "share_of_its_oxygens_on_Hf": 0.45}, "Ho": {"effective_coordination_number": 4.98, "oxygen_bond_angstrom": 2.26, "share_of_its_oxygens_on_Si": 0.15, "share_of_its_oxygens_on_Hf": 0.56}}, "Si_O_Si_bridges": 45, "oxygens_on_one_Si": 6, "O_O_bonds": 0}, "structure_from_the_learned_potentials": {"cell_angstrom": [10.5, 10.5, 30.0], "elements": "O O O O O Si Si O O O O O O O Si O O Si O O O Si Si Si Si O O Si O O O Si O Si O O O O O O O Si O O O Si O Si O O Si Si O O Si O Si O O Si Si O O O Si O Si O O Si O Si O O O O Hf Hf O Hf Hf O O O O O O O O Hf O O Hf Hf O Hf O Hf Hf O O O Hf O Hf Hf O Hf O Hf O O O O Hf O Hf Hf O Hf O Hf O Hf O O O O O O O O O O O O O O O Hf Hf Hf O O O Al O Ho Al O O Ho O Al O O O O O O O O Al Al O O Ho Al O O Ho Ho O Ho", "tags": "000100001100000111100001011101001111100100100110101111101101001110011110211212212211111222212122211111211222112122121222111211122212112221212112111111111111111111111111111111", "positions_angstrom": [[8.595, 2.858, 5.192], [7.49, 2.323, 7.502], [4.572, 2.184, 7.787], [3.588, 6.65, 12.228], [8.938, 7.068, 8.444], [7.246, 3.088, 6.093], [4.482, 1.883, 6.198], [7.182, 4.684, 6.376], [7.389, 3.774, 12.018], [4.643, 0.154, 9.454], [0.291, 10.341, 7.857], [3.583, 8.041, 5.74], [9.866, 8.601, 6.151], [5.073, 6.066, 6.304], [10.054, 2.414, 5.794], [2.816, 4.151, 15.379], [1.983, 4.646, 11.989], [4.718, 1.747, 9.329], [0.723, 9.01, 12.427], [5.875, 2.416, 5.514], [7.478, 7.368, 6.342], [3.532, 6.531, 6.344], [8.811, 2.454, 8.424], [4.366, 8.06, 11.945], [6.568, 6.095, 6.879], [8.564, 3.668, 9.438], [2.108, 10.168, 10.367], [5.056, 2.832, 11.404], [2.935, 6.519, 7.865], [3.486, 5.142, 9.909], [10.207, 0.818, 5.456], [3.209, 9.513, 6.328], [4.686, 4.284, 12.002], [10.273, 7.741, 12.727], [0.107, 7.305, 14.245], [0.33, 1.015, 12.068], [8.977, 1.143, 9.322], [2.65, 5.409, 5.531], [6.499, 6.269, 8.5], [5.994, 2.492, 10.082], [4.184, 0.282, 5.952], [2.167, 3.931, 6.072], [0.95, 5.384, 9.614], [8.343, 9.506, 7.969], [10.048, 2.59, 7.404], [7.687, 6.856, 9.473], [3.729, 2.248, 10.606], [9.527, 10.202, 8.866], [8.036, 5.824, 10.649], [0.786, 3.398, 5.368], [3.454, 5.21, 11.532], [0.725, 10.16, 11.278], [10.069, 9.579, 10.249], [4.016, 8.345, 10.359], [0.654, 5.158, 11.194], [2.064, 4.099, 7.706], [3.404, 9.598, 9.526], [3.925, 9.27, 12.881], [1.741, 9.798, 5.732], [8.442, 4.291, 10.908], [8.673, 8.107, 7.175], [3.147, 9.31, 7.93], [0.261, 6.592, 11.74], [5.943, 7.733, 12.281], [7.331, 8.494, 11.879], [3.262, 2.797, 5.667], [2.335, 5.307, 8.777], [7.397, 8.25, 10.261], [9.937, 4.156, 11.541], [6.968, 2.99, 13.389], [8.664, 7.886, 12.604], [0.245, 10.005, 6.267], [3.96, 2.694, 24.741], [5.01, 2.745, 21.094], [5.068, 4.521, 19.002], [1.519, 2.693, 24.802], [9.226, 0.804, 20.701], [2.668, 4.442, 24.376], [9.168, 7.942, 22.787], [1.206, 9.665, 19.326], [0.08, 6.192, 23.277], [9.209, 9.697, 24.737], [5.079, 6.192, 21.043], [2.615, 9.621, 20.821], [2.903, 8.191, 18.675], [7.481, 1.303, 19.896], [6.45, 2.64, 17.329], [9.208, 2.697, 24.74], [6.767, 2.694, 24.794], [2.667, 0.942, 24.375], [6.448, 0.945, 22.976], [7.502, 4.108, 19.824], [7.914, 4.444, 24.368], [3.602, 4.511, 20.516], [1.519, 9.691, 24.8], [0.082, 2.694, 23.271], [9.171, 0.951, 22.784], [2.776, 0.488, 16.853], [3.645, 0.968, 20.688], [4.471, 1.436, 16.2], [2.474, 4.332, 18.776], [10.499, 0.901, 19.185], [2.667, 7.941, 24.377], [8.256, 1.96, 13.57], [1.248, 2.697, 18.986], [5.33, 6.195, 23.267], [6.444, 4.445, 22.978], [7.915, 7.943, 24.369], [7.79, 6.307, 21.161], [6.158, 2.731, 19.307], [3.92, 0.945, 22.79], [1.607, 7.022, 16.55], [6.768, 6.195, 24.793], [3.961, 9.697, 24.747], [9.198, 7.75, 20.622], [3.919, 7.948, 22.79], [3.823, 7.905, 20.532], [7.917, 0.945, 24.367], [1.196, 0.943, 22.986], [0.083, 9.692, 23.27], [10.455, 6.158, 21.116], [9.218, 4.577, 20.695], [2.454, 2.67, 20.698], [5.33, 2.694, 23.268], [8.34, 7.889, 16.417], [10.394, 4.192, 19.101], [10.01, 2.682, 21.162], [1.194, 4.445, 22.99], [1.521, 6.192, 24.808], [3.963, 6.195, 24.744], [10.441, 9.643, 21.138], [6.768, 9.695, 24.795], [2.606, 6.29, 20.52], [5.112, 9.698, 21.111], [9.165, 4.45, 22.785], [3.917, 4.448, 22.787], [9.209, 6.194, 24.749], [8.065, 9.421, 20.389], [1.196, 7.939, 22.988], [6.378, 9.965, 19.528], [5.329, 9.695, 23.272], [6.58, 5.996, 19.542], [5.007, 0.99, 19.19], [6.446, 7.945, 22.978], [8.596, 6.516, 18.957], [3.134, 7.787, 16.909], [6.583, 10.125, 17.536], [10.257, 8.769, 15.872], [10.159, 1.565, 13.613], [2.537, 0.809, 18.886], [6.52, 0.296, 15.002], [4.397, 0.405, 14.095], [6.801, 5.845, 17.291], [1.881, 2.659, 15.301], [1.589, 2.26, 17.017], [4.426, 6.644, 16.505], [7.277, 9.999, 12.44], [9.546, 0.01, 14.494], [9.992, 5.514, 16.676], [1.17, 9.779, 17.17], [0.398, 2.952, 14.412], [0.07, 8.055, 19.071], [8.534, 6.283, 17.191], [6.134, 1.062, 16.594], [2.383, 1.015, 14.833], [5.746, 7.956, 19.074], [0.946, 5.432, 15.14], [7.876, 0.216, 13.904], [5.63, 2.059, 12.765], [6.411, 3.776, 14.639], [5.08, 4.462, 16.354], [6.109, 8.067, 16.734], [3.874, 9.286, 16.24], [1.059, 6.089, 18.682]]}, "structure_after_r2SCAN": {"cell_angstrom": [10.5, 10.5, 30.0], "elements": "O O O O O Si Si O O O O O O O Si O O Si O O O Si Si Si Si O O Si O O O Si O Si O O O O O O O Si O O O Si O Si O O Si Si O O Si O Si O O Si Si O O O Si O Si O O Si O Si O O O O Hf Hf O Hf Hf O O O O O O O O Hf O O Hf Hf O Hf O Hf Hf O O O Hf O Hf Hf O Hf O Hf O O O O Hf O Hf Hf O Hf O Hf O Hf O O O O O O O O O O O O O O O Hf Hf Hf O O O Al O Ho Al O O Ho O Al O O O O O O O O Al Al O O Ho Al O O Ho Ho O Ho", "tags": "000100001100000111100001011101001111100100100110101111101101001110011110211212212211111222212122211111211222112122121222111211122212112221212112111111111111111111111111111111", "positions_angstrom": [[8.595, 2.858, 5.192], [7.49, 2.323, 7.502], [4.572, 2.184, 7.787], [3.679, 6.643, 12.205], [8.938, 7.068, 8.444], [7.246, 3.088, 6.093], [4.482, 1.883, 6.198], [7.182, 4.684, 6.376], [7.417, 3.726, 11.975], [4.71, 0.132, 9.431], [0.291, 10.341, 7.857], [3.583, 8.041, 5.74], [9.866, 8.601, 6.151], [5.073, 6.066, 6.304], [10.054, 2.414, 5.794], [3.02, 3.875, 15.26], [1.939, 4.785, 12.039], [4.744, 1.727, 9.318], [0.788, 8.986, 12.394], [5.875, 2.416, 5.514], [7.478, 7.368, 6.342], [3.532, 6.531, 6.344], [8.811, 2.454, 8.424], [4.456, 8.034, 11.859], [6.568, 6.095, 6.879], [8.623, 3.686, 9.426], [2.177, 10.095, 10.329], [5.082, 2.81, 11.384], [2.935, 6.519, 7.865], [3.465, 5.123, 9.925], [10.207, 0.818, 5.456], [3.209, 9.513, 6.328], [4.644, 4.226, 12.016], [10.331, 7.707, 12.619], [0.251, 7.093, 14.046], [0.424, 0.993, 11.961], [8.971, 1.141, 9.322], [2.65, 5.409, 5.531], [6.499, 6.269, 8.5], [6.007, 2.522, 10.041], [4.184, 0.282, 5.952], [2.167, 3.931, 6.072], [0.935, 5.312, 9.563], [8.343, 9.506, 7.969], [10.048, 2.59, 7.404], [7.693, 6.837, 9.462], [3.758, 2.2, 10.6], [9.527, 10.202, 8.866], [8.001, 5.81, 10.648], [0.786, 3.398, 5.368], [3.458, 5.208, 11.544], [0.798, 10.114, 11.225], [10.106, 9.555, 10.22], [4.127, 8.276, 10.262], [0.633, 5.216, 11.143], [2.064, 4.099, 7.706], [3.481, 9.559, 9.505], [3.971, 9.271, 12.705], [1.741, 9.798, 5.732], [8.461, 4.295, 10.897], [8.673, 8.107, 7.175], [3.147, 9.31, 7.93], [0.197, 6.71, 11.433], [6.026, 7.723, 12.237], [7.402, 8.49, 11.817], [3.262, 2.797, 5.667], [2.335, 5.307, 8.777], [7.437, 8.245, 10.21], [9.942, 4.22, 11.572], [7.082, 2.88, 13.326], [8.714, 7.904, 12.607], [0.245, 10.005, 6.267], [4.342, 2.214, 24.436], [5.371, 2.279, 20.806], [5.4, 4.066, 18.708], [1.9, 2.214, 24.497], [9.577, 0.314, 20.402], [3.049, 3.963, 24.071], [9.549, 7.463, 22.482], [1.564, 9.182, 19.062], [0.461, 5.712, 22.972], [9.59, 9.218, 24.433], [5.441, 5.717, 20.764], [2.986, 9.159, 20.557], [3.197, 7.77, 18.408], [7.826, 0.842, 19.641], [6.816, 2.196, 17.1], [9.589, 2.217, 24.435], [7.148, 2.215, 24.49], [3.048, 0.463, 24.07], [6.829, 0.466, 22.672], [7.858, 3.674, 19.526], [8.295, 3.965, 24.064], [3.95, 4.042, 20.238], [1.9, 9.211, 24.496], [0.463, 2.215, 22.967], [9.552, 0.471, 22.479], [2.988, 0.135, 16.602], [4.003, 0.511, 20.399], [4.689, 1.134, 16.082], [2.81, 3.838, 18.528], [10.819, 0.406, 18.886], [3.048, 7.462, 24.073], [8.387, 1.872, 13.464], [1.504, 2.252, 18.839], [5.711, 5.715, 22.962], [6.825, 3.966, 22.673], [8.296, 7.464, 24.065], [8.164, 5.835, 20.88], [6.53, 2.285, 19.044], [4.301, 0.466, 22.485], [1.888, 6.624, 16.289], [7.149, 5.716, 24.488], [4.342, 9.218, 24.442], [9.564, 7.286, 20.322], [4.3, 7.469, 22.486], [4.192, 7.451, 20.234], [8.298, 0.466, 24.062], [1.577, 0.464, 22.681], [0.464, 9.213, 22.966], [10.827, 5.697, 20.808], [9.571, 4.135, 20.399], [2.81, 2.208, 20.477], [5.711, 2.215, 22.964], [8.59, 7.517, 16.188], [10.729, 3.808, 18.791], [10.44, 2.212, 20.799], [1.575, 3.966, 22.685], [1.902, 5.712, 24.503], [4.344, 5.715, 24.439], [10.813, 9.167, 20.844], [7.15, 9.216, 24.49], [2.978, 5.837, 20.193], [5.485, 9.246, 20.825], [9.546, 3.971, 22.48], [4.298, 3.969, 22.483], [9.59, 5.714, 24.444], [8.443, 8.961, 20.066], [1.577, 7.459, 22.684], [6.736, 9.519, 19.255], [5.71, 9.216, 22.967], [6.926, 5.548, 19.271], [5.36, 0.538, 18.895], [6.827, 7.466, 22.674], [8.91, 6.107, 18.671], [3.379, 7.455, 16.629], [6.874, 9.667, 17.258], [10.407, 8.532, 15.672], [10.292, 1.459, 13.536], [2.857, 0.372, 18.638], [6.684, 0.082, 14.806], [4.623, 0.308, 13.928], [7.072, 5.476, 17.065], [2.068, 2.408, 15.198], [1.765, 1.857, 16.847], [4.662, 6.279, 16.312], [7.376, 10.023, 12.26], [9.693, -0.114, 14.366], [10.244, 5.122, 16.364], [1.46, 9.336, 16.896], [0.603, 2.792, 14.308], [0.421, 7.582, 18.772], [8.815, 5.893, 16.912], [6.334, 0.653, 16.454], [2.614, 0.814, 14.628], [6.041, 7.518, 18.818], [1.175, 5.163, 14.854], [8.042, 0.111, 13.755], [5.72, 1.997, 12.687], [6.532, 3.649, 14.574], [5.205, 4.14, 16.281], [6.366, 7.629, 16.52], [4.127, 8.951, 15.992], [1.436, 5.641, 18.374]]}, "notes_on_the_results": {"known_limit": "Where our DFT code holds a lanthanide's 4f shell in the core, it uses pslibrary's PAW files with an added f projector. That projector was set by agreement with VASP, so a repeat in VASP isn't wholly independent. "}, "run_times": ["melt and quench of 2 cells with the learned potential PET-MAD, 64 runs (174 atoms): 2,247 to 5,195 s each on 4 vCPUs (AMD EPYC, Intel Xeon).", "r²SCAN relaxation in our DFT code, 128 runs (174 atoms): 154 to 872 s each on 16 vCPUs (AMD EPYC, Intel Xeon).", "HSE06 single point in our DFT code, 4 runs (174 atoms): 819 to 1,365 s each on 16 vCPUs (AMD EPYC, Intel Xeon)."]}